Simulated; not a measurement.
{"formula": "LiCuSnO4", "space_group": "C2/m", "property": "Mössbauer parameters", "of": {"nucleus": "119Sn"}, "method": {"name": "r²SCAN", "program": "dft", "known_error": "In our tests its isomer shifts missed 27 measured ones by 0.12 mm/s on average, and its splittings were typically a quarter off, and too large for tin(II)."}, "notes": ["The parameters are for atoms at rest. Velocities are for the γ ray of 23.87 keV. The splitting has the sign of eQVzz, for the excited level's tabulated quadrupole moment Q of −132 mb (Stone, IAEA, INDC(NDS)-0833, 2021).", "The hyperfine field rests on the calculated magnetic order, leaves out its orbital and dipolar parts, and isn't given as a value. At Sb in Pd₂MnSb it was 15% too large (Phys. Rev. C 13, OSTI 7362589).", "The isomer shift is against CaSnO₃ or SnO₂, from the density at the nucleus by a straight line that is fitted to the measured shifts of 27 sites. How well it ranks similar crystals hasn't been tested.", "Spin–orbit coupling is left out, which can move the gradients at and beside Sn. In our tests it moved some heavy elements' by next to nothing, and Bi's in Bi₂Se₃ by over half.", "The gradients are those of the magnetic state, whose order, uneven filling of the orbitals or slight distortion can give a site a gradient or an asymmetry that the structure's symmetry forbids.", "The remaining notes are on the crystal's structure and ground state.", "r²SCAN can choose the wrong magnetic order, or give one to a crystal that really has none."], "caution": "The crystal's structure or ground state is in some doubt; see the notes after the results.", "structure": {"cell": {"a": 10.493, "b": 6.161, "c": 5.781, "beta": 122.22}, "sites": [["Li", "4i", 0.3816, 0, 0.6246], ["Cu", "2a", 0, 0, 0], ["Cu", "2c", 0, 0, 0.5], ["Sn", "4e", 0.25, 0.25, 0], ["O", "4i", 0.2283, 0, 0.2216], ["O", "4i", 0.2808, 0, 0.8087], ["O", "8j", 0.0153, 0.208, 0.7458]], "relaxed_in": "r²SCAN", "starting_structure": "a calculated one, made by putting other elements into a structure from the Materials Project or the Crystallography Open Database and relaxing it with the learned potential PET-OMat"}, "values": {"sites": {"Sn": {"isomer_shift_mm_per_s": 0.27, "quadrupole_splitting_mm_per_s": 1.03, "Vzz_1e21_V_per_m2": -11.7, "asymmetry": 0.62, "Vzz_axis": "at 16° to its shortest bond (to O)", "contact_hyperfine_field_T": null}}}, "ground_state": {"method": "r²SCAN", "program": "dft", "energy_above_hull_meV_per_atom": 61, "magnetic_order": "antiferromagnetic"}, "notes_on_the_results": {"notes": ["At Sn the calculation gives a contact hyperfine field of zero.", "By Löwdin's projections, Sn's valence shell holds 0.84 s and 1.51 p electrons, of which the p orbital along the axis of Vzz holds 0.51 electrons, and the two across it 0.50 each on average. These counts move charge from anions to cations, so they compare only between sites with like neighbours, and to about 0.03 electron. In our tests an imbalance of under 0.2 electron followed the gradient poorly. In a few test crystals an s electron was worth about +3.6 mm/s of shift, and a p electron −0.4.", "The remaining notes are on the crystal's structure and ground state.", "Without a U, the gap in r²SCAN of a compound with moments on an open d shell can be several times too narrow."]}, "run_times": {"this_property": ["r²SCAN single point with electric field gradients (28 atoms, 147 k-points, spin-polarised): 30 s on 16 vCPUs (AMD EPYC).", "r²SCAN single point (28 atoms, 147 k-points, spin-polarised): 79 s on 16 vCPUs (Intel Xeon).", "Together these used 29 vCPU-minutes."]}}